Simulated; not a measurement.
{"formula": "Na2HgIn2Cl6", "space_group": "C2/m", "property": "orbital make-up of the electronic states", "method": {"name": "r²SCAN+rVV10, with Löwdin's projections of the states", "program": "our DFT code", "known_error": "In our tests on 61 crystals, our DFT code and VASP agreed within 0.05 eV on a centre and 1 point on a share nine times in ten, but another choice of orbitals often changes a share by 10 to 60% of itself, and typically moves a centre by 0.1 eV, or by 0.3 for an early metal's d and 0.7 for a metal's p."}, "notes": ["Our DFT code projects the states on free atoms' orbitals, made orthogonal by Löwdin's method, and our own script averages over energy, so counts and shares are approximate.", "A shell's centre is the mean energy of the middle 80% of its filled states, over all its element's atoms, and its marks are the means around their 10% and 90% points. Its count includes its share of the bonds, so a formally empty shell has one too.", "Energies are from the valence-band top, and states are counted down to −17 eV. A shell may have gaps between its marks, so its centre is a mean and needn't be a level. Weight in a distant band can pull a mark far out, and the centre too.", "The shares of the highest filled and the lowest empty state are means over any states that are degenerate with them. Those within 0.3 eV can differ, since a flatter band nearby can outweigh that state.", "These states are calculated without spin–orbit coupling, which would split Hg 5d and In 5p.", "The remaining notes are on the crystal's structure and ground state.", "The gap of a halide in r²SCAN+rVV10 is typically 25 to 35% too narrow, by our tests."], "caution": "Some of these results are doubtful; see the notes after them.", "values": {"filled_shells": {"Hg 5d": {"electrons_per_atom": 10.0, "centre_eV": -4.06, "lower_mark_eV": -4.2, "upper_mark_eV": -3.9}, "In 5s": {"electrons_per_atom": 1.0, "centre_eV": -5.24, "lower_mark_eV": -11.6, "upper_mark_eV": -1.1}, "In 5p": {"electrons_per_atom": 1.5, "centre_eV": null, "lower_mark_eV": null, "upper_mark_eV": -1.0}, "Cl 3p": {"electrons_per_atom": 5.5, "centre_eV": -2.41, "lower_mark_eV": -4.0, "upper_mark_eV": -1.4}}, "shares_within_0.3_eV_of_the_valence_band_top_percent": {"Cl 3p": 22, "In 5p": 4, "In 5s": 2, "the rest": 71}, "shares_within_0.3_eV_of_the_conduction_band_bottom_percent": {"In 5s": 48, "Cl 3p": 23, "In 5p": 8, "the rest": 21}, "shares_of_the_highest_filled_state_percent": {"Cl 3p": 19, "In 5p": 3, "In 5s": 2, "the rest": 76}, "shares_of_the_lowest_empty_state_percent": {"In 5s": 45, "Cl 3p": 20, "In 5p": 8, "the rest": 28}}, "structure": {"cell": {"a": 7.146, "b": 10.637, "c": 8.459, "beta": 95.14}, "sites": [["Na", "4g", 0, 0.2841, 0], ["Hg", "2c", 0, 0, 0.5], ["In", "4i", 0.4395, 0, 0.3416], ["Cl", "4i", 0.3192, 0, 0.8472], ["Cl", "8j", 0.2372, 0.3174, 0.7664]], "relaxed_in": "r²SCAN+rVV10", "starting_structure": "a calculated one from the Alexandria database"}, "ground_state": {"method": "r²SCAN+rVV10", "program": "our DFT code", "energy_above_hull_meV_per_atom": 84, "magnetic_order": "none"}, "notes_on_the_results": {"notes": ["Part of In 5p lies far down, among the s bands, which pull its lower mark down to −15.0 eV, and can pull its centre too, which comes out at −5.04 eV, so neither is given as a value.", "The rest of the states lies in shells that aren't named, such as most elements' outer s, or in no orbital, as between the atoms. At the valence-band top it is so large that the named shells are a poor description. Most metals' empty p shells aren't projected on, so their neighbours' counts and shares take in part of that weight.", "The remaining notes are on the crystal's structure and ground state.", "The crystal's relaxation began in space group P-1 with 11 atoms in the primitive cell, and ended within 0.03 Å of the higher symmetry of space group C2/m."]}, "run_times": {"this_property": ["Our DFT code, r²SCAN+rVV10 single point with density of states (11 atoms, 75 k-points, 700-point k-mesh for the density of states): 60 s on 16 vCPUs (Intel Xeon)."]}}